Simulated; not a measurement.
{"formula": "C15H11NS", "space_group": "Cmc2_1", "property": "band gap under pressure", "method": {"name": "r²SCAN+rVV10, from cells of slightly less and more volume with the shape and atoms relaxed, at 0 K", "program": "dft", "known_error": "In our tests of r²SCAN on nine mostly stiff crystals without moments, the gap's dE/d ln V was on average 1.0 eV from the measured one and its dE/dP 7 meV per GPa, though a soft crystal's error per GPa can be many times that."}, "notes": ["Its molecules, chains or layers are only weakly bound to one another, so the modulus, and any slope per GPa, is rough.", "The remaining notes are on the crystal's structure and ground state.", "In a crystal of molecules, the gap in r²SCAN+rVV10 was typically 35 to 45% narrower than by G₀W₀ in our tests."], "structure": {"cell": {"a": 14.487, "b": 10.487, "c": 7.268}, "sites": [["C", "4a", 0, 0.0337, -0.0014], ["C", "4a", 0, 0.0814, 0.5], ["C", "4a", 0, 0.1719, 0.9932], ["C", "8b", 0.085, 0.2762, 0.5036], ["C", "8b", 0.0931, 0.3983, 0.4275], ["C", "8b", 0.1611, 0.2201, 0.588], ["C", "8b", 0.1776, 0.4616, 0.4342], ["C", "8b", 0.2459, 0.2823, 0.5896], ["C", "8b", 0.2543, 0.4026, 0.5114], ["H", "4a", 0, 0.2142, 0.1306], ["H", "8b", 0.0606, 0.208, 0.9199], ["H", "8b", 0.1535, 0.127, 0.6506], ["H", "8b", 0.1832, 0.4438, 0.8748], ["H", "8b", 0.1797, 0.0488, 0.0106], ["H", "8b", 0.1954, 0.2637, 0.1539], ["N", "4a", 0, 0.2097, 0.4912], ["S", "4a", 0, 0.4692, 0.3111]], "relaxed_in": "r²SCAN+rVV10", "starting_structure": "a measured one from the Crystallography Open Database"}, "values": {"gap_slope_with_pressure_meV_per_GPa": -181, "gap_slope_with_log_volume_eV": 2.1, "least_direct_gap_slope_with_log_volume_eV": 2.1, "hydrostatic_bulk_modulus_GPa": 11.6}, "ground_state": {"method": "r²SCAN+rVV10", "program": "dft", "energy_above_hull_meV_per_atom": 261, "band_gap_eV": 2.53, "magnetic_order": "none"}, "notes_on_the_results": {"notes": ["With 2% less and more volume (steps of 0.02 in ln V), and the shape and atoms relaxed, the pressure changes by +0.25 and −0.21 GPa, which is a bulk modulus of 11.6 GPa. Each 1% of volume changes a by 0.21%, b by 0.34% and c by 0.45%.", "The r²SCAN+rVV10 gap changes by −42 meV when squeezed and by +42 meV when stretched, so dE/d ln V is 2.10 eV and dE/dP is −181.3 meV per GPa.", "The gap stays direct, so the least direct gap has nearly the same slope."]}, "run_times": {"this_property": ["r²SCAN+rVV10 relaxation in a fixed cell, 6 runs (56 atoms, 72 k-points): from 34 s (1 step) to 93 s (8 steps) on 16 vCPUs (Intel Xeon), summing to 6.4 min.", "r²SCAN+rVV10 single point with band energies, 3 runs (56 atoms, 24 k-points, bands at 30 k-points): 19 to 33 s each on 16 vCPUs (Intel Xeon), summing to 81 s.", "Together these used 2.1 vCPU-hours."]}}